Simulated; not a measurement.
{"formula": "FeB2", "space_group": "P6_3/mmc", "property": "electric field gradients and quadrupole couplings", "method": {"name": "r²SCAN", "program": "dft", "known_error": "In our tests on 74 crystals, none a known magnet or with a U, 83 quadrupole couplings lay typically 10% from the measured ones, but small ones can be far off, and in four salts with nearly degenerate d orbitals Fe's Mössbauer splittings were mostly 1.6 to 3 times too large."}, "notes": ["The gradients are for atoms at rest. Vzz is the tensor's principal value of largest size. A coupling is the size of eQVzz/h, for the isotope's tabulated quadrupole moment Q (Stone, IAEA, INDC(NDS)-0833, 2021).", "The gradients are those of the magnetic state, whose order, uneven filling of the orbitals or slight distortion can give a site a gradient or an asymmetry that the structure's symmetry forbids. Where it makes a site's atoms differ, the largest is given. An NQR line leaves out the hyperfine field of that order, which would split it.", "The remaining notes are on the crystal's structure and ground state.", "r²SCAN puts the magnetic metals Cr, Fe and Co too low in energy beside many of their compounds, so one that has been made can seem unstable, most of all where that element is among its competing phases.", "r²SCAN can give a metal moments that are too large, or that the real one lacks, and can choose the wrong order."], "caution": "Some of these results are doubtful; see the notes after them.", "structure": {"cell": {"a": 2.8, "c": 6.704}, "sites": [["Fe", "2c", "1/3", "2/3", 0.25], ["B", "4f", "1/3", "2/3", 0.5559]], "relaxed_in": "r²SCAN", "starting_structure": "a calculated one from the Alexandria database"}, "values": {"sites": {"Fe": {"Vzz_1e21_V_per_m2": -4.84, "asymmetry": 0.0}, "B": {"Vzz_1e21_V_per_m2": -0.43, "asymmetry": 0.0, "Vzz_axis": "along c", "isotope": "11B", "quadrupole_coupling_size_MHz": 0.418, "highest_NQR_line_MHz": 0.209}}}, "ground_state": {"method": "r²SCAN", "program": "dft", "energy_above_hull_meV_per_atom": 68, "magnetic_order": "antiferromagnetic"}, "notes_on_the_results": {"notes": ["By Löwdin's projections, B's p orbital along the axis of Vzz holds 0.94 electrons, and the two across it 0.80 each on average. These counts move charge from anions to cations, so they compare only between sites with like neighbours, and to about 0.03 electron. In our tests an imbalance of under 0.2 electron followed the gradient poorly.", "At Fe, a coarser mesh of k-points may change the gradient by up to a quarter, or by 0.04 × 10²¹ V/m² where it is small.", "The remaining notes are on the crystal's structure and ground state.", "Another structure of this formula, one from the Materials Project in space group Pnma, lies 28 meV per atom below the crystal."]}, "run_times": {"this_property": ["r²SCAN single point with electric field gradients (6 atoms, 10,092 k-points, spin-polarised): 41 s on 16 vCPUs (AMD EPYC).", "r²SCAN single point with electric field gradients (6 atoms, 5,290 k-points, spin-polarised): 58 s on 4 vCPUs (AMD EPYC).", "r²SCAN single point (6 atoms, 2,592 k-points, spin-polarised): 42 s on 4 vCPUs (AMD EPYC).", "Together these used 18 vCPU-minutes."]}}